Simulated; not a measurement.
{"formula": "La3Ag3Ga8", "space_group": "Immm", "property": "electric field gradients and quadrupole couplings", "method": {"name": "r²SCAN", "program": "dft", "known_error": "In our tests on 74 crystals, 83 quadrupole couplings of various elements lay typically 10% from the measured ones, and within 25% four times in five, though small ones can be far off."}, "notes": ["The gradients are for atoms at rest. Vzz is the tensor's principal value of largest size. A coupling is the size of eQVzz/h, for the isotope's tabulated quadrupole moment Q (Stone, IAEA, INDC(NDS)-0833, 2021). A site's number counts its element's sites in the structure's order."], "caution": "Some of these results are doubtful; see the notes after them.", "structure": {"cell": {"a": 4.454, "b": 9.522, "c": 13.519}, "sites": [["La", "2a", 0, 0, 0], ["La", "4i", 0, 0, 0.3016], ["Ag", "2d", 0.5, 0, 0.5], ["Ag", "4h", 0, 0.1977, 0.5], ["Ga", "8l", 0, 0.278, 0.1447], ["Ga", "8l", 0, 0.3658, 0.3405]], "relaxed_in": "r²SCAN", "starting_structure": "a calculated one from the Alexandria database"}, "values": {"sites": {"La1": {"Vzz_1e21_V_per_m2": 5.64, "asymmetry": 0.38, "isotope": "139La", "quadrupole_coupling_size_MHz": 28.1, "highest_NQR_line_MHz": 5.93}, "La2": {"Vzz_1e21_V_per_m2": 6.71, "asymmetry": 0.29, "isotope": "139La", "quadrupole_coupling_size_MHz": 33.4, "highest_NQR_line_MHz": 7.1}, "Ag1": {"Vzz_1e21_V_per_m2": 2.23, "asymmetry": 0.98}, "Ag2": {"Vzz_1e21_V_per_m2": -1.95, "asymmetry": 0.1}, "Ga1": {"Vzz_1e21_V_per_m2": -6.28, "asymmetry": 0.81, "Vzz_axis": "at 59° to its shortest bond (to Ga)", "isotope": "69Ga", "quadrupole_coupling_size_MHz": 26.0, "highest_NQR_line_MHz": 14.3}, "Ga2": {"Vzz_1e21_V_per_m2": 2.45, "asymmetry": 0.79, "Vzz_axis": "at 55° to its shortest bond (to Ga)", "isotope": "69Ga", "quadrupole_coupling_size_MHz": 10.1, "highest_NQR_line_MHz": 5.56}}}, "ground_state": {"method": "r²SCAN", "program": "dft", "energy_above_hull_meV_per_atom": 33, "magnetic_order": "none"}, "notes_on_the_results": {"notes": ["By Löwdin's projections, Ga1's p orbital along the axis of Vzz holds 0.82 electrons, and the two across it 0.71 each on average; Ga2's p orbital along the axis of Vzz holds 0.73 electrons, and the two across it 0.78 each on average. These counts move charge from anions to cations, so they compare only between sites with like neighbours, and to about 0.03 electron. In our tests an imbalance of under 0.2 electron followed the gradient poorly.", "At La1, La2, Ag1 and Ag2, a coarser mesh of k-points may change the gradient by up to a quarter, or by 0.04 × 10²¹ V/m² where it is small.", "Where the asymmetry is near 1, Vzz's sign and axis say little."]}, "run_times": {"this_property": ["r²SCAN single point with electric field gradients, 2 runs (14 atoms): 14 s (324 k-points) and 24 s (675 k-points) on 16 vCPUs (AMD EPYC).", "r²SCAN single point (14 atoms, 324 k-points): 21 s on 16 vCPUs (AMD EPYC).", "Together these used 16 vCPU-minutes."]}}